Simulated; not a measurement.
{"formula": "MnGa", "space_group": "I4_1/amd", "property": "electric field gradients and quadrupole couplings", "method": {"name": "r²SCAN", "program": "dft", "known_error": "In our tests on 74 crystals, none a known magnet or with a U, 83 quadrupole couplings lay typically 10% from the measured ones, but small ones can be far off, and in four salts with nearly degenerate d orbitals Fe's Mössbauer splittings were mostly 1.6 to 3 times too large."}, "notes": ["The gradients are for atoms at rest. Vzz is the tensor's principal value of largest size. A coupling is the size of eQVzz/h, for the isotope's tabulated quadrupole moment Q (Stone, IAEA, INDC(NDS)-0833, 2021).", "The gradients are those of the magnetic state, whose order, uneven filling of the orbitals or slight distortion can give a site a gradient or an asymmetry that the structure's symmetry forbids. Where it makes a site's atoms differ, the largest is given. An NQR line leaves out the hyperfine field of that order, which would split it.", "The remaining notes are on the crystal's structure and ground state.", "r²SCAN can give a metal moments that are too large, or that the real one lacks, and can choose the wrong order.", "r²SCAN's large moments on Mn made several metals' volumes over 5% too large in our tests."], "caution": "Some of these results are doubtful; see the notes after them.", "values": {"sites": {"Mn": {"Vzz_1e21_V_per_m2": -2.7, "asymmetry": 0.0, "isotope": "55Mn", "quadrupole_coupling_size_MHz": 21.5, "highest_NQR_line_MHz": 6.46}, "Ga": {"Vzz_1e21_V_per_m2": 6.83, "asymmetry": 0.0, "Vzz_axis": "along c", "isotope": "69Ga", "quadrupole_coupling_size_MHz": 28.3, "highest_NQR_line_MHz": 14.1}}}, "structure": {"origin_choice": 2, "cell": {"a": 3.65, "c": 8.458}, "sites": [["Mn", "4a", 0, 0.75, 0.125], ["Ga", "4b", 0, 0.25, 0.375]], "relaxed_in": "r²SCAN", "starting_structure": "a calculated one from the Alexandria database"}, "ground_state": {"method": "r²SCAN", "program": "dft", "energy_above_hull_meV_per_atom": 27, "magnetic_order": "ferromagnetic"}, "notes_on_the_results": {"notes": ["By Löwdin's projections, Ga's p orbital along the axis of Vzz holds 0.75 electrons, and the two across it 0.91 each on average. These counts move charge from anions to cations, so they compare only between sites with like neighbours, and to about 0.03 electron. In our tests an imbalance of under 0.2 electron followed the gradient poorly.", "At Mn, a coarser mesh of k-points may change the gradient by up to a quarter, or by 0.04 × 10²¹ V/m² where it is small.", "The remaining notes are on the crystal's structure and ground state.", "The crystal lies 27 meV per atom above another structure of this formula, one from the Materials Project in space group P4/mmm."]}, "run_times": {"this_property": ["r²SCAN single point with electric field gradients, 2 runs (4 atoms, spin-polarised): 25 s (6,912 k-points) and 86 s (18,432 k-points) on 16 vCPUs (AMD EPYC).", "r²SCAN single point (4 atoms, 3,888 k-points, spin-polarised): 57 s on 4 vCPUs (AMD EPYC).", "Together these used 33 vCPU-minutes."]}}